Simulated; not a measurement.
{"material": "amorphous Zr₉₀Ta₁₀ oxide", "family": "amorphous high-κ oxides", "design": {"base": "Zr", "second": "Ta", "second_percent": 10, "third": null, "third_percent": 0, "fourth": null, "fourth_percent": 0, "nitrogen": 0}, "nominal_atomic_percent": {"O": 67.21, "Ta": 3.28, "Zr": 29.51}, "method": "One cell of this glass, which learned potentials quenched from the melt and DFT then relaxed. One cell's values scatter about the glass's. Springs kept the hot anions from pairing. So fast a quench leaves more disorder than a real glass has, and the composition may really crystallise or unmix. VASP then calculated the cells in r²SCAN+rVV10 at one k-point, without spin. A cell counts as relaxed if no force is over 0.15 eV/Å. A learned potential proposes how the ions follow a strain or a field, and directions in which it slides are pinned. That can leave one cell's modulus a fifth too high. The moduli are Voigt's averages, an upper bound. Neighbours are counted within 1.32 times the cation's usual distance to its three nearest anions, and their means are over the cations. The mean bond length averages each kind of bond's median. The formation energy is from the elements' crystals and molecules, whose runs had their own cutoff and k-meshes, with no correction. The electrons' responses are plain r²SCAN's. The spectrum is of independent electrons on a finer mesh, with the empty bands raised by HSE06's shift. Tauc's line is fitted where α is 30,000 to 200,000 per cm, and no gap is given where it ends well below the cells' lowest transitions. The index is at 633 nm, from ε∞ in a finite field, with that spectrum's dispersion.", "check_against_measurements": {"summary": "Against measurements on dense films and bulk glasses of oxides and oxynitrides, this method's mean error, and its root-mean-square error in a change, were: density 1% low and 5% (45 cases); Young's modulus 18% low and 21% (29 cases); index 1% high and 3% (34 cases); dielectric constant κ 3% low and 37% (76 cases); Tauc gap 13% low and 23% (31 cases, and 1 with no value). Over amorphous materials of all sorts, they were 1% high and 2% for 50 bond lengths, and 1% high and 13% for 53 coordination numbers. No formation energy or thermal conductivity was compared.", "properties": {"density": {"bar": "met", "least_change_taken_as_resolved": "12%"}, "Young's modulus": {"bar": "missed, with an error in a change of 21% (23% among films), against a bar of 11% and 64% for predicting no change", "least_change_taken_as_resolved": "26%"}, "refractive index": {"bar": "missed, with an error in a change of 4.1% among films, against a bar of 3.5% and 19% for predicting no change", "least_change_taken_as_resolved": "7%"}, "dielectric constant κ": {"bar": "missed, with an error in a change of 37% (45% among films), against a bar of 15% and 90% for predicting no change", "least_change_taken_as_resolved": "57%"}, "Tauc gap": {"bar": "missed, with an error in a change of 23%, against a bar of 9% and 39% for predicting no change", "least_change_taken_as_resolved": "26%"}, "mean bond length": {"bar": "missed, with an error in a change of 2.7% among films, against a bar of 2% and 22% for predicting no change", "least_change_taken_as_resolved": "4%"}, "mean coordination number": {"bar": "missed, with an error in a change of 13% (15% among films), against a bar of 10% and 69% for predicting no change", "least_change_taken_as_resolved": "17%"}}}, "known_limit": "In the comparison with measurements, five of nine films with much La or Zr had a calculated κ of 1.6 to 1.8 times the measured one, though two of LaLuO₃ had a third too little. So a rise in κ that comes from adding either may not be real.", "atoms_in_the_cell": {"O": 65, "Ta": 2, "Zr": 30}, "density_g_per_cm3": 5.75, "youngs_modulus_gpa": 130.967, "mean_coordination": 6.531, "mean_bond_length_angstrom": 2.129, "formation_energy_ev_per_atom": -3.624, "bulk_modulus_gpa": 126.747, "shear_modulus_gpa": 49.318, "failures": [], "structure_from_the_learned_potential": {"cubic_cell_side_angstrom": 10.594, "positions_angstrom": {"O": [[2.117, 5.344, 6.773], [5.591, 1.795, 0.037], [1.945, 9.468, 8.801], [3.569, 2.282, 8.82], [6.957, 4.903, 3.829], [4.52, 4.092, 6.933], [3.804, 6.999, 9.902], [8.89, 5.999, 1.837], [7.023, 6.979, 9.495], [9.625, 8.099, 3.073], [7.824, 0.424, 8.782], [6.699, 4.717, 0.785], [1.516, 6.124, 4.186], [5.798, 1.73, 7.347], [4.663, 8.526, 3.154], [3.749, 3.49, 1.676], [2.039, 8.539, 3.082], [9.289, 8.479, 9.254], [2.37, 0.733, 7.17], [7.811, 9.572, 0.665], [7.203, 10.238, 3.094], [5.321, 9.454, 8.231], [0.495, 2.312, 8.299], [8.982, 1.843, 6.9], [4.873, 4.775, 9.534], [1.817, 2.277, 0.349], [6.815, 7.452, 2.051], [5.436, 8.788, 0.187], [4.302, 1.532, 4.677], [9.259, 5.469, 9.399], [7.426, 4.43, 6.306], [0.206, 5.029, 0.724], [0.703, 7.396, 7.768], [1.203, 3.66, 2.694], [0.083, 10.299, 7.246], [0.305, 8.212, 5.522], [6.09, 2.327, 2.612], [9.07, 6.53, 6.888], [7.697, 3.511, 9.047], [4.314, 4.369, 4.104], [7.465, 8.907, 7.274], [3.466, 7.834, 7.495], [9.566, 5.622, 4.269], [2.234, 6.017, 1.782], [5.755, 6.37, 7.328], [9.522, 2.573, 0.358], [6.74, 7.269, 5.075], [10.356, 3.903, 5.975], [2.154, 2.769, 5.615], [4.251, 6.759, 5.199], [7.316, 1.928, 4.955], [0.367, 7.756, 0.685], [8.838, 9.951, 5.457], [1.365, 10.547, 4.929], [10.142, 1.787, 4.318], [1.933, 5.335, 9.418], [2.455, 1.271, 2.756], [10.302, 0.06, 2.194], [5.999, 10.222, 5.44], [4.757, 0.159, 2.355], [3.577, 9.375, 5.542], [10.46, 0.355, 10.013], [8.984, 3.386, 2.65], [4.719, 6.057, 1.997], [3.2, 10.572, 10.546]], "Ta": [[6.075, 0.992, 3.937], [6.108, 9.161, 1.985]], "Zr": [[3.112, 10.079, 3.693], [3.868, 1.498, 1.019], [5.621, 4.23, 2.425], [9.226, 1.884, 9.015], [0.271, 6.622, 9.589], [9.495, 8.604, 7.115], [0.446, 1.674, 6.253], [0.283, 6.388, 2.453], [3.554, 5.766, 8.023], [10.25, 9.759, 4.112], [5.65, 5.264, 5.519], [3.78, 8.912, 9.377], [9.816, 9.444, 0.564], [0.447, 5.908, 5.939], [1.763, 0.94, 9.224], [7.412, 0.509, 6.702], [7.726, 5.564, 7.964], [5.649, 2.916, 9.075], [10.517, 2.142, 2.203], [2.783, 3.044, 3.763], [8.724, 4.434, 0.613], [5.317, 8.347, 6.267], [2.101, 4.345, 0.594], [5.54, 6.397, 0.159], [3.833, 2.117, 6.756], [8.017, 6.796, 3.614], [1.868, 9.19, 6.73], [3.327, 6.879, 3.352], [8.793, 3.58, 4.766], [7.129, 9.06, 9.344]]}}, "structure_relaxed_by_dft": {"cubic_cell_side_angstrom": 10.612, "positions_angstrom": {"O": [[2.11, 5.351, 6.817], [5.598, 1.826, 0.025], [1.933, 9.464, 8.859], [3.597, 2.315, 8.792], [6.961, 4.905, 3.846], [4.542, 4.1, 6.935], [3.823, 7.001, 9.922], [8.914, 6.017, 1.858], [7.033, 7.006, 9.5], [9.622, 8.103, 3.1], [7.834, 0.437, 8.799], [6.724, 4.732, 0.797], [1.523, 6.095, 4.204], [5.816, 1.735, 7.337], [4.642, 8.499, 3.142], [3.75, 3.515, 1.688], [1.999, 8.517, 3.099], [9.305, 8.536, 9.269], [2.405, 0.703, 7.188], [7.814, 9.59, 0.672], [7.207, 10.247, 3.103], [5.336, 9.471, 8.248], [0.514, 2.298, 8.293], [8.993, 1.845, 6.905], [4.911, 4.79, 9.54], [1.906, 2.276, 0.313], [6.823, 7.451, 2.064], [5.452, 8.78, 0.189], [4.303, 1.535, 4.692], [9.277, 5.528, 9.421], [7.44, 4.437, 6.322], [0.213, 5.086, 0.718], [0.7, 7.428, 7.773], [1.198, 3.64, 2.648], [0.091, 10.321, 7.27], [0.313, 8.23, 5.533], [5.977, 2.298, 2.593], [9.072, 6.558, 6.897], [7.731, 3.532, 9.061], [4.301, 4.399, 4.101], [7.475, 8.935, 7.279], [3.475, 7.85, 7.526], [9.581, 5.62, 4.284], [2.241, 6.02, 1.796], [5.766, 6.388, 7.336], [9.586, 2.616, 0.343], [6.736, 7.296, 5.075], [10.369, 3.912, 5.994], [2.149, 2.765, 5.617], [4.248, 6.752, 5.232], [7.326, 1.932, 4.936], [0.361, 7.794, 0.688], [8.866, 9.983, 5.477], [1.358, 10.571, 4.933], [10.146, 1.819, 4.322], [1.949, 5.366, 9.45], [2.48, 1.267, 2.768], [10.311, 0.053, 2.2], [5.997, 10.238, 5.447], [4.759, 0.106, 2.375], [3.568, 9.355, 5.539], [10.493, 0.381, 10.029], [8.954, 3.39, 2.643], [4.731, 6.052, 1.992], [3.283, 0.009, 10.525]], "Ta": [[6.068, 0.98, 3.954], [6.113, 9.166, 1.988]], "Zr": [[3.086, 10.057, 3.7], [3.902, 1.506, 1.057], [5.638, 4.235, 2.429], [9.256, 1.898, 9.017], [0.296, 6.647, 9.612], [9.512, 8.626, 7.127], [0.448, 1.666, 6.252], [0.292, 6.416, 2.47], [3.573, 5.778, 8.041], [10.263, 9.758, 4.116], [5.652, 5.267, 5.536], [3.791, 8.921, 9.402], [9.829, 9.482, 0.542], [0.448, 5.908, 5.955], [1.793, 0.937, 9.237], [7.421, 0.505, 6.715], [7.741, 5.577, 7.985], [5.666, 2.92, 9.066], [10.488, 2.138, 2.223], [2.776, 3.055, 3.765], [8.76, 4.464, 0.615], [5.322, 8.354, 6.284], [2.103, 4.345, 0.603], [5.563, 6.404, 0.165], [3.833, 2.118, 6.755], [8.025, 6.804, 3.624], [1.868, 9.192, 6.766], [3.343, 6.845, 3.37], [8.795, 3.594, 4.787], [7.14, 9.079, 9.355]]}}, "run_times": ["melt and quench on the learned potential PET-MAD-S 1.6 (with VASP's single points, to correct its pressure), 6 runs (97 to 101 atoms): 6,954 to 13,055 s each on 4 vCPUs (AMD EPYC).", "r²SCAN+rVV10 relaxation in VASP, 6 runs (97 to 101 atoms): 457 to 972 s each on 16 vCPUs (AMD EPYC, Intel Xeon).", "r²SCAN response to a field in VASP, 4 runs (97 to 101 atoms): 1,179 to 2,074 s each on 16 vCPUs (AMD EPYC, Intel Xeon).", "r²SCAN+rVV10 force constants in VASP, 4 runs (97 to 101 atoms): 483 to 661 s each on 16 vCPUs (AMD EPYC, Intel Xeon).", "r²SCAN+rVV10 elastic constants in VASP, 6 runs (97 to 101 atoms): 647 to 1,115 s each on 16 vCPUs (AMD EPYC).", "HSE06 levels in VASP, 4 runs (97 to 101 atoms): 208 to 676 s each on 16 vCPUs (AMD EPYC, Intel Xeon).", "r²SCAN optical spectrum in VASP, 4 runs (97 to 101 atoms): 568 to 941 s each on 16 vCPUs (AMD EPYC, Intel Xeon)."]}